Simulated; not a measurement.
{"what": "the O 1s and Hf 4f XPS lines at a defect", "defect": "interstitial H", "place": "0.5 Å into the amorphous SiO₂ from interface 1, monoclinic HfO₂(001) under amorphous SiO₂", "stack": "monoclinic HfO₂(001) on amorphous SiO₂", "series": ["XPS lines: interstitial H in a stack of monoclinic HfO₂(001) on amorphous SiO₂, by its depth at interface 1, monoclinic HfO₂(001) under amorphous SiO₂"], "model": "The clean cell has 267 atoms and is 11.5 × 11.6 Å in the plane. It repeats 13 Å of monoclinic HfO₂ and 14 Å of amorphous SiO₂, with no vacuum. The periodic stack has 13 Å of monoclinic HfO₂(001), at its own lattice, and 14 Å of amorphous SiO₂, with two abrupt interfaces and no hydrogen. The glass was melted and quenched between the crystal's faces, with springs to keep the crystal whole, on the learned potential NEP89, and then annealed on the learned potential PET-MAD, while a restraint kept the layers from polarising along the normal. This one was chosen from 8 that r²SCAN relaxed, by their energies, gaps, built-in fields and odd coordinations. r²SCAN aged it by keeping whichever of 377 local disturbances lowered it, and relaxed its atoms and its period. It is one model of many possible local structures.", "method": "XPS binding energies by ΔSCF in VASP 6.6.1, with plane waves to 420 eV and PAW potentials, in the screened hybrid HSE06, the meta-GGA r²SCAN and the GGA PBEsol, each self-consistent. A binding energy is the total energy with one core electron taken from one atom, less the ground state's, with the atoms held. The valence electrons relax about the hole. The hole is spherical and has no spin, and the other core electrons are frozen, so there are no multiplets, spin–orbit splittings, satellites or widths. The structures were relaxed beforehand in our DFT code's HSE06. The runs have the one k-point (¼, ¼, ¼). The electron leaves the cell, and the hole's periodic images are removed by this study's own solution of Komsa and Pasquarello's model, with the layers' calculated optical permittivities. That leaves a lone hole at its nearest interface, with the thick layer on each side going on for ever, and with any layer of under 8.5 Å between them as it is. No layer has free carriers. The defect has the lowest form that a search found near its site, from starts that were built by rule or proposed by learned potentials. It's named as it was built, and its bonds show what it became. Only a few of the added and near atoms have a hole. Most near ones were picked for a bond to an added atom or for the largest change of their potential in our DFT code, so they aren't typical. Each charge has the spin that a search for lower electronic states found in our DFT code, and keeps it with the hole. Of the charges that stayed at the defect, those given are up to three that HSE06 has lowest as the Fermi level crosses the gap of monoclinic HfO₂, with the one at its top, and the neutral one of a bare O vacancy. None under −4 was tried, and those over +4 only for some impurities and added protons. The defect's own images are removed by that model too, with static permittivities, and its cell is lined up with the clean stack at the far atoms. The PAW files are H, Hf_sv_GW, O and Si_GW. VASP's warning from BRMIX comes once, as a charged cell's run starts from neutral atoms' densities, and is harmless there. Where mixing didn't settle, a run went on by direct minimisation, and any error from FEXCP is that first try's.", "known_errors": "Against measurements, this study's HSE06 values (r²SCAN's at metals) were off on average by 0.32 eV (28.4%) in 55 shifts of atoms at interfaces or defects (with the right sign in 50 of the 51 of 0.3 eV or more), 0.33 eV (12.1%) in 16 shifts between layers (with the right sign in 16 of the 16 of 0.3 eV or more) and 0.42 eV (42% of a typical shift of 1 eV) in 38 lines counted from another element's or from a metal's Fermi level. Our marks are 25% with nine right signs in ten for each of the first two groups, and 0.5 eV for the third. By those, the first misses. Without GeO₂'s values, whose miss led us to change Ge's PAW file, the first group was 0.29 eV (26.6%) off, and the first misses. 49 more measured values have no calculated one. A measured peak's assignment to a bonding is itself often inferred, and some were measured on another shell, as Ga's and Ge's 3d. Of the shifts in the first two groups, O's 12 were 0.50 eV (32.1%) off. As a test of the frozen core, HSE06's shifts between gas molecules were set against all-electron ΔSCF in PySCF: O 1s was, on average over 15 shifts, 0.02 eV (1%) off; Hf 4f was, on average over 3 shifts, 0.29 eV (21%) too large. In r²SCAN, a cell of twice the area moved six shifts in three clean stacks by up to 0.04 eV (4% of a shift of 1 eV), and a 4 × 4 mesh of k-points by up to 0.01. A shift between two layers includes this model's interface dipole. Its error can only be judged from the band offsets, which have the functional's own error too. In our DFT code's HSE06 its barrier for holes from monoclinic HfO₂ into amorphous SiO₂, as a mean over its interfaces, is 0.44 eV (43%) under the median of 2 laboratories' measurements. Over this study's defects the size checks average 0.02, 0.03 and 0.07 eV at charges 0, ±1 and ±2 (about 9, 3 and 6% of the initial-state changes), though far-reaching forms have none. At ±3 and ±4, where few have one, the correction for the defect's images averages 0.4 eV (25%). No higher charge has one, so those are the least sure. ", "conventions": "A shift is positive where the binding energy is higher, and counts from a layer's mean line in the clean stack: O 1s and Hf 4f from that of the monoclinic HfO₂. A mean line is that of the layer's regular inner atoms, with their mean initial state and the mean screening of up to three of them. A shift's initial-state part is that of the core's Kohn–Sham level in the ground state, and its final-state part is the rest, which comes from how the hole is screened. Each binding energy is calculated as a difference from the same line in a gas, and put on an absolute scale by the measured O 1s at 539.9 eV in H₂O (as given in Huang, J. Chem. Theory Comput., 20, 7990, 2024). A shift uses no measured value. The valence edge of monoclinic HfO₂ is its bulk's, at the layer's middle in the clean stack, in each functional's own bands, and a crystal's includes spin–orbit coupling. Its distance from this cell's last filled level is our DFT code's, with r²SCAN's for PBEsol. A measurement from the Fermi level is higher by that level's height over the edge. An IAO charge is an atom's charge in our DFT code's intrinsic atomic orbitals, in HSE06, without the hole. Atoms keep their numbers in the clean stack. A depth counts from the plane that divides two layers, which an interface's own atoms can lie on either side of. Interface 1 is monoclinic HfO₂(001) under amorphous SiO₂. Interface 2 is monoclinic HfO₂(001) over amorphous SiO₂. Added atoms follow the last. A change is an atom's binding energy with the defect, less its own in the clean stack. Places in Å count from the defect's centre, with z across the layers. A size check is what a cell of twice the area, relaxed again, would add to a line's initial-state part, going by the potential at that atom in our DFT code's HSE06. The values don't include it.", "mean_lines_of_the_clean_stack": [{"line": "Hf 4f", "layer": "monoclinic HfO₂", "inner_atoms": 30, "of_which_a_hole_counts_in_the_mean": 3, "shift_eV": "the zero", "Hf 4f binding energy from the valence edge of monoclinic HfO₂, less that of gaseous HfF₄ from the vacuum, eV": {"HSE06": -11.63, "r²SCAN": -10.85, "PBEsol": -10.58}, "standard_deviation_of_their_initial_state_shifts_in_PBEsol_eV": 0.09, "slope_of_the_layer's_initial_state_shifts_along_z_in_PBEsol_eV_per_nm": 0.04, "part of the line that is screening by the other layers, in the continuum model, eV": 0.05}, {"line": "O 1s", "layer": "monoclinic HfO₂", "inner_atoms": 50, "of_which_a_hole_counts_in_the_mean": 3, "shift_eV": "the zero", "O 1s binding energy from the valence edge of monoclinic HfO₂, eV": {"HSE06": 527.41, "r²SCAN": 528.12, "PBEsol": 528.53}, "standard_deviation_of_their_initial_state_shifts_in_PBEsol_eV": 0.21, "slope_of_the_layer's_initial_state_shifts_along_z_in_PBEsol_eV_per_nm": 0.04, "part of the line that is screening by the other layers, in the continuum model, eV": 0.05}, {"line": "O 1s", "layer": "amorphous SiO₂", "inner_atoms": 38, "of_which_a_hole_counts_in_the_mean": 3, "shift_eV": {"HSE06": 1.82, "r²SCAN": 1.88, "PBEsol": 1.8}, "O 1s binding energy from the valence edge of monoclinic HfO₂, eV": {"HSE06": 529.23, "r²SCAN": 530.0, "PBEsol": 530.33}, "standard_deviation_of_their_initial_state_shifts_in_PBEsol_eV": 0.17, "slope_of_the_layer's_initial_state_shifts_along_z_in_PBEsol_eV_per_nm": 0.07, "part of the line that is screening by the other layers, in the continuum model, eV": -0.1}], "the_same_atoms_in_the_clean_stack": [{"atom": "O241", "place": "0.6 Å into the monoclinic HfO₂ from interface 1", "bonds_angstrom": {"Hf42": 1.923, "Hf47": 1.942}, "bond_angles_degrees": [154], "iao_charge": -0.69, "O 1s shift, eV": {"HSE06": -0.71, "r²SCAN": -0.64, "PBEsol": -0.62}, "parts_of_PBEsol's_shift_eV": {"initial_state": -0.71, "final_state": 0.09}}, {"atom": "Hf42", "place": "1.4 Å into the monoclinic HfO₂ from interface 1", "bonds_angstrom": {"O241": 1.923, "O122": 2.025, "O92": 2.113, "O244": 2.187, "O233": 2.196, "O114": 2.223, "O109": 2.392}, "iao_charge": 1.53, "Hf 4f shift, eV": {"HSE06": -0.25, "r²SCAN": -0.23, "PBEsol": -0.22}, "parts_of_PBEsol's_shift_eV": {"initial_state": -0.35, "final_state": 0.13}}, {"atom": "Hf47", "place": "0.6 Å into the monoclinic HfO₂ from interface 1", "bonds_angstrom": {"O241": 1.942, "O245": 2.01, "O129": 2.113, "O138": 2.219, "O117": 2.274, "O265": 2.392, "O105": 2.646}, "iao_charge": 1.64, "Hf 4f shift, eV": {"HSE06": 0.13, "r²SCAN": 0.12, "PBEsol": 0.13}, "parts_of_PBEsol's_shift_eV": {"initial_state": -0.02, "final_state": 0.15}}], "with_the_defect": [{"charge": "+1", "net_spin_moment_mu_B": 0, "Fermi levels at which our DFT code's HSE06 has it lowest of the charges that stayed at the defect, in eV over the valence edge of monoclinic HfO₂ where that layer comes nearest, in a gap of 5.68 eV": [0.0, 4.29], "place": "0.4 Å into the amorphous SiO₂ from interface 1", "new_bonds_angstrom": {"O241–H268": 0.96}, "atoms_with_a_hole": [{"atom": "O241", "which": "bonded to the added H", "place": "0.5 Å into the monoclinic HfO₂ from interface 1", "bonds_angstrom": {"H268": 0.964, "Hf42": 2.096, "Hf47": 2.149}, "bond_angles_degrees": [103, 111, 146], "iao_charge": -0.74, "O 1s shift, eV": {"HSE06": 2.08, "r²SCAN": 2.08, "PBEsol": 1.91}, "parts_of_PBEsol's_shift_eV": {"initial_state": 0.98, "final_state": 0.93}, "change_eV": {"HSE06": 2.78, "r²SCAN": 2.72, "PBEsol": 2.53}, "parts_of_PBEsol's_change_eV": {"initial_state": 1.69, "final_state": 0.84}, "size_check_eV": -0.01}, {"atom": "Hf42", "which": "2.6 Å from the defect's centre", "place": "1.5 Å into the monoclinic HfO₂ from interface 1", "bonds_angstrom": {"O122": 2.005, "O92": 2.07, "O241": 2.096, "O244": 2.17, "O233": 2.172, "O114": 2.18, "O109": 2.22}, "iao_charge": 1.57, "Hf 4f shift, eV": {"HSE06": 0.54, "r²SCAN": 0.52, "PBEsol": 0.47}, "parts_of_PBEsol's_shift_eV": {"initial_state": 0.35, "final_state": 0.12}, "change_eV": {"HSE06": 0.79, "r²SCAN": 0.75, "PBEsol": 0.69}, "parts_of_PBEsol's_change_eV": {"initial_state": 0.7, "final_state": -0.01}, "size_check_eV": -0.01}, {"atom": "Hf47", "which": "2.5 Å from the defect's centre", "place": "0.7 Å into the monoclinic HfO₂ from interface 1", "bonds_angstrom": {"O245": 2.036, "O129": 2.101, "O241": 2.149, "O117": 2.166, "O138": 2.199, "O265": 2.214, "O105": 2.432}, "iao_charge": 1.67, "Hf 4f shift, eV": {"HSE06": 0.89, "r²SCAN": 0.85, "PBEsol": 0.81}, "parts_of_PBEsol's_shift_eV": {"initial_state": 0.67, "final_state": 0.14}, "change_eV": {"HSE06": 0.76, "r²SCAN": 0.73, "PBEsol": 0.68}, "parts_of_PBEsol's_change_eV": {"initial_state": 0.69, "final_state": -0.01}, "size_check_eV": 0.0}], "near_atoms_angstrom": {"H268": [0.0, 0.0, 0.0], "O241": [0.34, 0.01, -0.9], "O245": [0.89, -1.78, 0.92], "O244": [-1.64, 1.73, -0.31], "Hf47": [1.35, -1.88, -1.07], "Hf42": [-0.13, 1.81, -1.86], "Si155": [1.09, -1.12, 2.37], "O197": [1.83, 0.33, 2.14], "O199": [-0.37, -0.9, 3.01], "O129": [-0.44, -2.62, -1.86], "O141": [-3.14, -1.05, -0.38], "O233": [0.17, 3.5, -0.53], "Si189": [-1.99, 2.84, 0.84], "O122": [1.8, 2.19, -2.24], "O92": [0.24, 0.71, -3.58], "Hf49": [-3.32, 0.71, -1.49], "O117": [2.51, -0.86, -2.59]}, "PBEsol's initial-state changes of the near atoms' lines, with no hole, eV": {"O241 1s": 1.69, "O245 1s": 0.43, "O244 1s": 0.46, "Hf47 4f": 0.69, "Hf42 4f": 0.7, "Si155 2p": 0.36, "O197 1s": 0.3, "O199 1s": 0.29, "O129 1s": 0.29, "O141 1s": 0.29, "O233 1s": 0.34, "Si189 2p": 0.31, "O122 1s": 0.34, "O92 1s": 0.39, "Hf49 4f": 0.27, "O117 1s": 0.37}}, {"charge": "−1", "net_spin_moment_mu_B": 0, "Fermi levels at which our DFT code's HSE06 has it lowest of the charges that stayed at the defect, in eV over the valence edge of monoclinic HfO₂ where that layer comes nearest, in a gap of 5.68 eV": [4.3, 5.68], "place": "1.2 Å into the monoclinic HfO₂ from interface 1", "new_bonds_angstrom": {"Hf42–H268": 1.96, "Hf49–H268": 1.98}, "atoms_with_a_hole": [{"atom": "O241", "which": "2.3 Å from the defect's centre", "place": "0.3 Å into the monoclinic HfO₂ from interface 1", "bonds_angstrom": {"Hf47": 1.92, "Hf42": 1.928}, "bond_angles_degrees": [139], "iao_charge": -0.66, "O 1s shift, eV": {"HSE06": -1.19, "r²SCAN": -1.11, "PBEsol": -1.04}, "parts_of_PBEsol's_shift_eV": {"initial_state": -1.08, "final_state": 0.04}, "change_eV": {"HSE06": -0.48, "r²SCAN": -0.47, "PBEsol": -0.41}, "parts_of_PBEsol's_change_eV": {"initial_state": -0.38, "final_state": -0.03}, "size_check_eV": 0.02}, {"atom": "Hf42", "which": "bonded to the added H", "place": "1.3 Å into the monoclinic HfO₂ from interface 1", "bonds_angstrom": {"O241": 1.928, "H268": 1.964, "O92": 2.11, "O122": 2.111, "O244": 2.171, "O233": 2.241, "O114": 2.424, "O109": 2.631}, "iao_charge": 1.46, "Hf 4f shift, eV": {"HSE06": -0.77, "r²SCAN": -0.73, "PBEsol": -0.68}, "parts_of_PBEsol's_shift_eV": {"initial_state": -0.72, "final_state": 0.04}, "change_eV": {"HSE06": -0.52, "r²SCAN": -0.5, "PBEsol": -0.46}, "parts_of_PBEsol's_change_eV": {"initial_state": -0.37, "final_state": -0.09}, "size_check_eV": -0.02}, {"atom": "Hf47", "which": "3.2 Å from the defect's centre", "place": "0.6 Å into the monoclinic HfO₂ from interface 1", "bonds_angstrom": {"O241": 1.92, "O245": 2.019, "O129": 2.14, "O138": 2.196, "O117": 2.286, "O265": 2.383, "O105": 2.773}, "iao_charge": 1.64, "Hf 4f shift, eV": {"HSE06": -0.21, "r²SCAN": -0.21, "PBEsol": -0.17}, "parts_of_PBEsol's_shift_eV": {"initial_state": -0.32, "final_state": 0.15}, "change_eV": {"HSE06": -0.34, "r²SCAN": -0.33, "PBEsol": -0.3}, "parts_of_PBEsol's_change_eV": {"initial_state": -0.3, "final_state": 0.0}, "size_check_eV": 0.01}], "near_atoms_angstrom": {"H268": [0.0, 0.0, 0.0], "Hf42": [1.2, 1.55, -0.08], "Hf49": [-1.86, 0.67, 0.05], "O114": [-0.81, 1.59, -1.44], "O244": [-0.44, 1.84, 1.31], "O241": [2.14, 0.16, 0.86], "O108": [-1.46, -1.03, -1.51], "O141": [-1.85, -1.14, 1.15], "O92": [1.53, 0.7, -1.98], "O129": [0.9, -2.55, -0.31], "Hf33": [-0.19, 0.09, -2.86], "Hf43": [-1.1, -2.79, -0.21], "Hf47": [2.61, -1.68, 0.65], "O89": [0.81, -1.7, -3.17], "O191": [-2.81, 2.35, 0.44], "O124": [-3.71, 0.02, -0.71], "O122": [3.11, 2.21, -0.7]}, "PBEsol's initial-state changes of the near atoms' lines, with no hole, eV": {"Hf42 4f": -0.37, "Hf49 4f": -0.56, "O114 1s": -0.61, "O244 1s": -0.29, "O241 1s": -0.38, "O108 1s": -0.34, "O141 1s": -0.32, "O92 1s": -0.19, "O129 1s": -0.24, "Hf33 4f": -0.2, "Hf43 4f": -0.25, "Hf47 4f": -0.3, "O89 1s": -0.27, "O191 1s": -0.46, "O124 1s": -0.42, "O122 1s": -0.42}}], "agreement_of_the_functionals_on_the_changes": {"margin": 0.1, "all methods": {"on_each_atom's_sign": {"agree": 6, "disagree": 0}, "on_each_pair's_order": {"agree": 13, "disagree": 0, "too_close_to_tell": 2}}, "r²SCAN against HSE06": {"on_each_atom's_sign": {"agree": 6, "disagree": 0}, "on_each_pair's_order": {"agree": 13, "disagree": 0, "too_close_to_tell": 2}, "mean_difference": -0.015, "mean_absolute_difference_as_percent_of_the_mean_size": 3.0, "mean_absolute_difference_in_changes_between_atoms_as_percent_of_their_mean_size": 2.8}, "PBEsol against HSE06": {"on_each_atom's_sign": {"agree": 6, "disagree": 0}, "on_each_pair's_order": {"agree": 13, "disagree": 0, "too_close_to_tell": 2}, "mean_difference": -0.0433, "mean_absolute_difference_as_percent_of_the_mean_size": 10.6, "mean_absolute_difference_in_changes_between_atoms_as_percent_of_their_mean_size": 10.3}}, "median minutes for one hole on 32 CPUs, with each functional starting from the last one's orbitals": {"PBEsol": 7.7, "r²SCAN": 8.5, "HSE06": 41.9}, "run_times": ["single points of the ground state in VASP, in PBEsol, then r²SCAN, then HSE06, 3 runs (267 to 268 atoms): 4,596 to 5,853 s each on 32 vCPUs (AMD EPYC).", "single points with a core hole in VASP, in PBEsol, then r²SCAN, then HSE06, 18 runs (267 to 268 atoms): 2,289 to 7,084 s each on 32 vCPUs (AMD EPYC, Intel Xeon)."]}